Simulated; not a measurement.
{"formula": "Cu3Au5", "space_group": "P4/mmm", "property": "plasma frequency and Fermi velocity", "method": {"name": "r²SCAN", "program": "The DFT code and BoltzTraP2 26.3.1", "known_error": "In our tests on 28 metals, its plasma frequencies missed the measured ones by 13% in the median and were mostly too high, most of all in the magnets Fe and FeSn, at 1.7 and 2.6 times the measured."}, "notes": ["BoltzTraP2 interpolated the bands from 1020 irreducible k-points. The sums over the Fermi surface are at 300 K, without spin–orbit coupling. The plasma frequency is Drude's, unscreened. All electrons are taken to have one mean free path λ, which isn't calculated. Correlations that make electrons heavier are left out."], "values": {"plasma_frequency_eV": 8.01, "rms_fermi_velocity_1e5_m_per_s": 11.6, "resistivity_times_mean_free_path_1e-16_ohm_m2": 9.23, "lowest_plasma_frequency_eV": 7.79, "highest_plasma_frequency_eV": 8.12, "resistivity_times_mean_free_path_along_best_axis_1e-16_ohm_m2": 8.78, "resistivity_times_mean_free_path_along_worst_axis_1e-16_ohm_m2": 10.3}, "structure": {"cell": {"a": 2.848, "c": 15.102}, "sites": [["Cu", "1a", 0, 0, 0], ["Cu", "2h", 0.5, 0.5, 0.3808], ["Au", "1b", 0, 0, 0.5], ["Au", "2g", 0, 0, 0.2634], ["Au", "2h", 0.5, 0.5, 0.1176]], "relaxed_in": "r²SCAN", "starting_structure": "a calculated one from the Alexandria database"}, "ground_state": {"method": "r²SCAN", "program": "dft", "energy_above_hull_meV_per_atom": 0, "magnetic_order": "none"}, "notes_on_the_results": {"notes": ["The plasma frequency is 8.12 eV in the ab plane and 7.79 along c, with a root mean square of 8.01. On their own k-mesh, these sums have 0.28 states per eV and atom at the Fermi level.", "The resistivity times λ is 8.78 × 10⁻¹⁶ Ω m² in the ab plane and 10.3 along c, with a harmonic mean of 9.23."]}, "run_times": {"this_property": ["r²SCAN single point with band energies, 2 runs (8 atoms, 392 k-points): 19 s (bands at 77 k-points) and 21 s (bands at 162 k-points) on 4 vCPUs (AMD EPYC).", "r²SCAN single point with band energies, 6 runs (8 atoms, 392 k-points): from 15 s (bands at 320 k-points) to 19 s (bands at 429 k-points) on 16 vCPUs (AMD EPYC), summing to 1.7 min.", "BoltzTraP2, band interpolation and Boltzmann transport, 4 runs (8 atoms, 8 bands): from 13 s (77 irreducible k-points) to 29 s (1,020 irreducible k-points) on 4 vCPUs (AMD EPYC), summing to 69 s.", "Together these used 35 vCPU-minutes."]}}